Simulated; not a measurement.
{"formula": "LaAuZn2", "space_group": "F-43m", "property": "plasma frequency and Fermi velocity", "method": {"name": "r²SCAN", "program": "The DFT code and BoltzTraP2 26.3.1", "known_error": "In our tests on 28 metals, its plasma frequencies missed the measured ones by 13% in the median and were mostly too high, most of all in the magnets Fe and FeSn, at 1.7 and 2.6 times the measured."}, "notes": ["BoltzTraP2 interpolated the bands from 560 irreducible k-points. The sums over the Fermi surface are at 300 K, without spin–orbit coupling. The plasma frequency is Drude's, unscreened. All electrons are taken to have one mean free path λ, which isn't calculated. Correlations that make electrons heavier are left out."], "values": {"plasma_frequency_eV": 4.24, "rms_fermi_velocity_1e5_m_per_s": 5.81, "resistivity_times_mean_free_path_1e-16_ohm_m2": 16.9}, "structure": {"cell": {"a": 6.958}, "sites": [["La", "4a", 0, 0, 0], ["Au", "4c", 0.25, 0.25, 0.25], ["Zn", "4b", 0.5, 0.5, 0.5], ["Zn", "4d", 0.75, 0.75, 0.75]], "relaxed_in": "r²SCAN", "starting_structure": "a guess, made by putting other elements into a known structure and scaling its cell"}, "ground_state": {"method": "r²SCAN", "program": "dft", "energy_above_hull_meV_per_atom": 168, "magnetic_order": "none"}, "notes_on_the_results": {"notes": ["On their own k-mesh, these sums have 0.43 states per eV and atom at the Fermi level.", "The remaining notes are on the crystal's structure and ground state.", "Another structure of this formula, one from Alexandria in space group Cmcm, lies 149 meV per atom below the crystal."]}, "run_times": {"this_property": ["r²SCAN single point with band energies, 7 runs (4 atoms, 8×8×8 k-mesh): from 8 s (bands at 220 k-points) to 59 s (bands at 560 k-points) on 4 vCPUs (Intel Xeon), summing to 3.0 min.", "BoltzTraP2, band interpolation and Boltzmann transport, 4 runs (4 atoms, 4 bands): from 7 s (104 irreducible k-points) to 15 s (220 irreducible k-points) on 4 vCPUs (AMD EPYC), summing to 44 s.", "Together these used 15 vCPU-minutes."]}}